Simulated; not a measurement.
{"property": "formation energy and charge levels of a defect in a 2D semiconductor or insulator", "host": "monolayer SnS₂ (1T)", "formula": "SnS2", "defect": "In on a site of Sn beside Cl on a site of S", "symbol": "In_Sn–Cl_S", "series": ["Atoms on a site of Sn, beside Cl on a site of S, in monolayer SnS₂, with what is put in changing", "Monolayers with In on the site of a cation beside Cl on the site of an anion, with the host changing"], "method": "Plane-wave PAW DFT in our DFT code, on a free-standing monolayer that repeats only in its plane, with no symmetry and no vibrations. r²SCAN+rVV10 made 69 rough relaxations in a cell of 36 sites at one k-point, from different sites, remade bonds, random moves and net spins, and from the lowest neutral shapes among 120 relaxations in a learned potential. The search had no starts from the learned potential PET-MAD. In 3,051 other cases its starts gave a neutral form over 0.1 eV (4% of a typical gap) below the other first starts' in 1.0%, and such a form of another defect in 2.4%. That test covered only neutral states. r²SCAN+rVV10 relaxed the lowest few at each charge in the main cell of 108 sites at Γ, and HSE06, which has no dispersion here, relaxed the lowest few of those, and each charge's shape at the next. r²SCAN+rVV10 also tried HSE06's lowest. rev-vdW-DF2 relaxed only r²SCAN+rVV10's lowest, or failing that HSE06's. Each of these three functionals has its own lattice, which is held. Forces were brought under 0.025 eV/Å. The charges from −2 to +2 were tried. The screened hybrid is a single point on HSE06's structure. It is r²SCAN with a share of exact exchange that follows the sheet's calculated screening, from 13% at short range to 100% at long range. Spin–orbit coupling is only in the values that name it, which are single points with any moment along the normal. Each listed charge's lowest state in the main cell was tested by our DFT code's search for lower electronic states. A charged cell is corrected to a lone defect by our own form of the dielectric-slab correction (after Komsa and others, Phys. Rev. X 4, 031044), with r²SCAN+rVV10's static polarisabilities and the far atoms' potentials.", "lab_check_and_known_error": "This kind missed its lab check for levels, sites and ionisation energies, and passed it for the type of doping. The levels were measured by tunnelling in Mo and W dichalcogenides on substrates, while these sheets are free, and are themselves uncertain by 0.1 to 0.35 eV. With spin–orbit shifts added, HSE06's one-electron levels missed 21 measured depths by 0.30 eV on average (14% of the gap, against a mark of 10%), mostly by being shallower, and ordered 87% of clearly different pairs rightly. Its charge transition levels missed 12 by 0.29 eV (15%), the screened hybrid's by 0.27 (14%), and both ordered only 55% rightly. HSE06 had the measured type of doping in 24 of 26 cases, and the site, shape or spin in 10 of 14, some of them measured on thicker crystals, and two hosts' ionisation energies missed by 3% on average. Before doubtful measurements were set aside those were 25 of 29, 10 of 15 and, for three hosts, 6%. No formation energy was checked against a measurement. In r²SCAN+rVV10, and mostly in Mo and W dichalcogenides, a cell about twice as large moved formation energies and levels by 0.02 eV on average (under 1% of the mean energy or gap), though a shallow carrier's can move by 0.2. In that functional VASP repeated 49 formation energies to 0.02 eV on average (0.7% of their mean size), and 99 levels to under 0.01 eV (0.3% of the gap). In 59 cases from across this kind, a search with three times the starts found an HSE06 state that was over 0.1 eV lower (4% of a typical gap) at 10 of 195 charges, by up to 0.85 eV, though at none in a Mo or W dichalcogenide.", "definitions": "A defect counts as named while its guests stay near their sites and no other atom leaves its own by most of a bond. Other defects of the same atoms, such as swaps, weren't searched in full. Charge transition levels are thermodynamic, between the lowest shapes and spins found at each charge, and include the weakly screened energy of charging a sheet in vacuum. Of the band gaps, only the screened hybrid's and G₀W₀'s have that energy too, so a level just beyond another method's edge (a negative depth) can be inside a free sheet's gap. The screened hybrid's depths can be a few tenths of an eV too large, as its gap is mostly wider than G₀W₀'s and lacks spin–orbit coupling. A substrate or a dielectric would narrow the gap, and make donors and acceptors shallower. A carrier spreads over the cell if its mean weight on the outer half of the atoms is over 60% of that on all. A charge that is only such a carrier isn't counted, and a method that doesn't hold a charge has no value for its levels. A defect that is positive at mid-gap acts as a donor, and one that is negative as an acceptor, while a neutral one may still be a deep trap. There two charges are given where a level lies within 0.1 eV, and a neutral defect's spread carrier counts as given up. The screening length is 2π times the in-plane polarisability. One-electron levels are Kohn–Sham eigenvalues above that method's valence band, aligned by the far atoms with no charge correction. They're among the ten bands on either side of the last filled one, less those that spread over the cell. Without spin or spin–orbit coupling each holds two electrons. HSE06's solid reservoirs have r²SCAN+rVV10's cells, which are scaled to its own minimum unless they hold layers, chains or molecules. In a limit that is rich in one of the host's elements, the monolayer sets the other's, and no further compound is considered. A method in which the monolayer is unstable against its elements has no such limits. Heights count from the bent sheet, and nearest atoms are in Å from the defect's middle, with z along the normal. Moments are Hirshfeld's. A small v is a vacancy.", "notes": ["At the charge -1, HSE06 didn't hold a further electron at the defect.", "At the charge -2, r²SCAN+rVV10 didn't hold a further electron at the defect.", "In the screened hybrid the charge +2 isn't listed as stable, since it's the lowest only at Fermi levels where the perfect sheet itself traps carriers, or within 0.05 eV of those."], "host_values": {"lattice_constants_Å": {"HSE06": [3.66], "r²SCAN+rVV10": [3.655], "rev-vdW-DF2": [3.683]}, "bonds_in_HSE06_Å": {"Sn–S": [2.56]}, "band_gap_eV": {"HSE06": 2.52, "screened hybrid": 3.58, "r²SCAN+rVV10": 1.95, "rev-vdW-DF2": 1.48, "r²SCAN+rVV10 with spin–orbit coupling": 1.96, "G₀W₀ from r²SCAN, on HSE06's structure": 3.38}, "valence_band_from_the_vacuum_eV": {"HSE06": -7.44, "screened hybrid": -8.03, "r²SCAN+rVV10": -7.11, "rev-vdW-DF2": -6.95, "r²SCAN+rVV10 with spin–orbit coupling": -7.11}, "static_screening_length_in_r²SCAN+rVV10_Å": 46.2, "carriers_trapped_by_the_perfect_sheet": {"about": "In the same cells and methods, the sheet with no defect was searched for a pair of holes or of electrons that traps itself, from joined atoms and broken bonds, and in HSE06 for a single carrier, from a few distortions. A positive depth means that they are lower trapped than in the band, and a negative one that the state is metastable. No barrier to trapping was calculated, and none of this was checked against a measurement.", "states": [{"carriers": "two holes", "structure_in_HSE06": "Of the host's atoms, these have drawn together: S–S from 3.66 to 2.11 Å. Of the host's atoms, these have drawn apart: S–Sn from 2.56 to 3.73 Å and S–Sn from 2.56 to 3.74 Å. The sheet bends by 0.2 Å across the cell.", "transition": "(+2/0)", "above_the_valence_band_eV": {"HSE06": 0.08, "screened hybrid": 0.51, "r²SCAN+rVV10": -0.37}}]}, "formation_energy_eV_per_formula_unit": {"HSE06": -1.36, "r²SCAN+rVV10": -1.38, "rev-vdW-DF2": -1.11}}, "formation_energy_when_neutral_eV": {"from solid In (I4/mmm), Cl₂ gas, α-Sn and α-S": {"HSE06": -1.2, "r²SCAN+rVV10": -1.44, "rev-vdW-DF2": -1.21}, "on the two limits": "They are lower bounds, since a guest's own compounds with the host's elements may form first, which can raise them by several eV.", "Sn-rich, with In from solid In (I4/mmm) and Cl from Cl₂ gas": {"HSE06": -1.88, "r²SCAN+rVV10": -2.12, "rev-vdW-DF2": -1.76}, "S-rich, with In from solid In (I4/mmm) and Cl from Cl₂ gas": {"HSE06": -2.56, "r²SCAN+rVV10": -2.81, "rev-vdW-DF2": -2.32}}, "energy_to_part_it_into_its_two_neutral_defects_eV": {"HSE06": 2.41, "r²SCAN+rVV10": 1.99, "rev-vdW-DF2": 1.53}, "charge_with_the_Fermi_level_at_mid_gap": {"HSE06": "0", "screened hybrid": "0", "r²SCAN+rVV10": "0", "rev-vdW-DF2": "0"}, "charges_stable_within_the_gap": {"HSE06": [0], "screened hybrid": [0]}, "charge_transition_levels": [{"transition": "(+2/+1)", "from_the_vacuum_eV": {"HSE06": -7.42, "screened hybrid": -7.66, "r²SCAN+rVV10": -7.97, "r²SCAN+rVV10 with spin–orbit coupling": -7.96}, "above_the_valence_band_eV": {"HSE06": 0.02, "screened hybrid": 0.36, "r²SCAN+rVV10": -0.85, "r²SCAN+rVV10 with spin–orbit coupling": -0.85}, "below_the_conduction_band_eV": {"HSE06": 2.5, "screened hybrid": 3.22, "r²SCAN+rVV10": 2.81, "r²SCAN+rVV10 with spin–orbit coupling": 2.81}, "notes_on_the_results": {"caution": ["In HSE06 and the screened hybrid the perfect sheet's own level for trapped holes is deeper than this one or within 0.2 eV of it, so in this step the defect holds them little better, if at all. In HSE06 the charge +1 is never the lowest (negative U)."]}}, {"transition": "(+1/0)", "from_the_vacuum_eV": {"HSE06": -7.56, "screened hybrid": -7.66, "r²SCAN+rVV10": -7.32, "r²SCAN+rVV10 with spin–orbit coupling": -7.31}, "above_the_valence_band_eV": {"HSE06": -0.12, "screened hybrid": 0.36, "r²SCAN+rVV10": -0.2, "r²SCAN+rVV10 with spin–orbit coupling": -0.2}, "below_the_conduction_band_eV": {"HSE06": 2.65, "screened hybrid": 3.22, "r²SCAN+rVV10": 2.16, "r²SCAN+rVV10 with spin–orbit coupling": 2.16}, "notes_on_the_results": {"caution": ["In HSE06 and the screened hybrid the perfect sheet's own level for trapped holes is deeper than this one or within 0.2 eV of it, so in this step the defect holds them little better, if at all. In HSE06 the charge +1 is never the lowest (negative U)."]}}, {"transition": "(+2/0)", "from_the_vacuum_eV": {"HSE06": -7.49, "screened hybrid": -7.66, "r²SCAN+rVV10": -7.64, "rev-vdW-DF2": -7.48, "r²SCAN+rVV10 with spin–orbit coupling": -7.64}, "above_the_valence_band_eV": {"HSE06": -0.05, "screened hybrid": 0.36, "r²SCAN+rVV10": -0.53, "rev-vdW-DF2": -0.53, "r²SCAN+rVV10 with spin–orbit coupling": -0.53}, "below_the_conduction_band_eV": {"HSE06": 2.57, "screened hybrid": 3.22, "r²SCAN+rVV10": 2.48, "rev-vdW-DF2": 2.02, "r²SCAN+rVV10 with spin–orbit coupling": 2.48}, "notes_on_the_results": {"caution": ["In HSE06 and the screened hybrid the perfect sheet's own level for trapped holes is deeper than this one or within 0.2 eV of it, so in this step the defect holds them little better, if at all."]}}], "agreement_of_the_methods": "HSE06, r²SCAN+rVV10 and rev-vdW-DF2 agree on the sign of the formation energy from the elements, and span 0.24 eV, or 17% of the largest. HSE06, screened hybrid, r²SCAN+rVV10 and rev-vdW-DF2 agree on its charge at mid-gap. From the vacuum, the 3 functionals' (+2/+1) levels span 0.55 eV, or 22% of HSE06's gap. From the vacuum, the 3 functionals' (+1/0) levels span 0.34 eV, or 13% of HSE06's gap. From the vacuum, the 4 functionals' (+2/0) levels span 0.18 eV, or 7% of HSE06's gap.", "states": [{"charge": 2, "method": "HSE06", "net_spin_μB": 0, "structure": "One In lies 1.16 Å along the normal and 0.61 Å sideways from a site of Sn, with 4 S at 2.39, 2.42, 2.47 and 2.54 Å. From it, that site's other neighbours are 1 S at 3.20 Å. One Cl lies 0.28 Å outwards and 0.25 Å sideways from a site of S, with 2 Sn at 2.51 and 2.80 Å. The two sites are 2.57 Å apart. Of the host's atoms, these have drawn together: S–S from 3.59 to 2.10 Å. Of the host's atoms, these have drawn apart: S–Sn from 2.56 to 3.10 Å. The sheet bends by 0.5 Å across the cell. The In and the Cl are 4.04 Å apart.", "Bader_charges_e": ["In +1.35", "Cl -0.59"], "one_electron_levels_in_the_gap_eV": {"HSE06": [], "r²SCAN+rVV10 with spin–orbit coupling": ["1.77 (×2): empty"]}, "charge_correction_eV": 2.43, "nearest_atoms": ["In 0.33 -0.94 -1.37", "Cl -0.11 1.63 1.71", "S -1.83 0.10 -0.76", "S -1.89 -1.18 0.91", "S 1.46 -1.66 0.78", "Sn -2.05 2.54 0.42", "S 1.99 0.68 -1.98", "S -0.26 -3.15 -2.13", "Sn 1.74 2.57 -0.16", "S -0.33 3.40 -1.27", "Sn 3.54 -0.69 -0.34", "Sn 1.66 -3.92 -0.41", "S 1.68 4.57 1.43", "S 3.40 1.36 1.23", "S -2.03 4.67 1.68", "S -3.93 1.40 1.71", "S 3.52 -2.83 -1.79", "Sn -2.08 -3.95 -0.48"]}, {"charge": 1, "method": "HSE06", "net_spin_μB": 1, "structure": "One In lies 0.18 Å along the normal and 0.11 Å sideways from a site of Sn, with 5 S at 2.54 (×3) and 2.60 (×2) Å and 1 Cl at 2.87 Å. One Cl lies 0.08 Å outwards and 0.06 Å sideways from a site of S, with 2 Sn at 2.70 Å and 1 In at 2.87 Å. The two sites are 2.56 Å apart. The In and the Cl are 2.88 Å apart.", "largest_moments_μB": ["S 0.22", "S 0.22", "S 0.10", "S 0.10"], "Bader_charges_e": ["In +1.41", "Cl -0.64"], "one_electron_levels_in_the_gap_eV": {"HSE06": ["0.32: down, empty, 92% on S"], "r²SCAN+rVV10 with spin–orbit coupling": ["0.09: empty"]}, "charge_correction_eV": 0.58, "nearest_atoms": ["In 0.00 -1.15 -0.24", "Cl 0.00 1.15 1.49", "S 1.81 -2.11 1.36", "S -1.81 -2.11 1.36", "S 0.00 -3.28 -1.63", "S 1.85 0.09 -1.47", "S -1.85 0.09 -1.48", "Sn -1.93 2.20 -0.09", "Sn 1.93 2.20 -0.08", "S 0.00 3.17 -1.42", "Sn 1.82 -4.24 -0.13", "S -1.84 4.23 1.43", "S 1.84 4.23 1.43", "Sn -1.82 -4.24 -0.13", "S 3.63 1.09 1.42", "S -3.63 1.09 1.42", "Sn 3.67 -1.04 -0.04", "Sn -3.67 -1.04 -0.04"], "next_states_found": [{"higher_by_eV": {"HSE06": 1.23}, "net_spin_μB": 1, "structure": "One In lies 1.14 Å along the normal and 0.64 Å sideways from a site of Sn, with 4 S at 2.40 (×2), 2.49 and 2.54 Å and 1 Sn at 3.37 Å. From it, that site's other neighbours are 1 S at 3.13 Å. One Cl lies 0.18 Å outwards and 0.27 Å sideways from a site of S, with 2 Sn at 2.57 and 2.69 Å. The two sites are 2.56 Å apart. Of the host's atoms, these have drawn together: S–S from 3.59 to 2.09 Å. Of the host's atoms, these have drawn apart: S–Sn from 2.56 to 3.10 Å. The sheet bends by 0.4 Å across the cell. The In and the Cl are 3.94 Å apart."}]}, {"charge": 0, "method": "HSE06", "net_spin_μB": 0, "structure": "One In lies 0.09 Å along the normal and 0.11 Å sideways from a site of Sn, with 5 S at 2.55 and 2.59 (×4) Å and 1 Cl at 2.82 Å. One Cl lies 0.09 Å outwards and 0.08 Å sideways from a site of S, with 2 Sn at 2.73 Å and 1 In at 2.82 Å. The two sites are 2.56 Å apart. The In and the Cl are 2.81 Å apart.", "Bader_charges_e": ["In +1.46", "Cl -0.65"], "one_electron_levels_in_the_gap_eV": {"HSE06": ["0.09: filled, 92% on S, 5% on Sn"], "r²SCAN+rVV10 with spin–orbit coupling": ["0.11 (×2): filled"]}, "nearest_atoms": ["In 0.00 -1.15 -0.11", "Cl 0.00 1.15 1.50", "S 0.00 -3.28 -1.53", "S -1.85 -2.11 1.42", "S 1.85 -2.11 1.42", "S 1.85 0.07 -1.45", "S -1.85 0.07 -1.45", "Sn 1.93 2.17 -0.12", "Sn -1.94 2.17 -0.13", "Sn 1.82 -4.21 -0.02", "Sn -1.83 -4.21 -0.02", "S 1.83 4.21 1.39", "S -1.84 4.21 1.39", "S 0.00 3.16 -1.45", "S 3.65 1.10 1.42", "S -3.65 1.10 1.42", "Sn 3.65 -1.05 0.00", "Sn -3.65 -1.05 0.00"]}], "run_times": ["r²SCAN+rVV10 single point in our DFT code (36 atoms): 12 s on 4 vCPUs (AMD EPYC).", "r²SCAN+rVV10 rough relaxations of the search, up to eight in turn, in our DFT code, 14 runs (36 atoms): 23 to 737 s each on 4 vCPUs (AMD EPYC 9755).", "relaxations with a learned potential, and not DFT (36 atoms): 5 s on one shared H100.", "r²SCAN+rVV10 single point in our DFT code, 5 runs (108 atoms): 27 to 156 s each on 16 vCPUs (AMD EPYC, AMD EPYC 9755).", "r²SCAN+rVV10 relaxation in our DFT code, 5 runs (108 atoms): 148 to 271 s each on 16 vCPUs (AMD EPYC 9755).", "HSE06 single point in our DFT code (108 atoms): 14 s on one H100.", "HSE06 relaxation in our DFT code, 7 runs (108 atoms): 15 to 28 s each on one H100.", "HSE06 search for a lower electronic state in our DFT code, 3 runs (108 atoms): 29 to 40 s each on one H100.", "r²SCAN+rVV10 search for a lower electronic state in our DFT code, 3 runs (108 atoms): 214 to 268 s each on 16 vCPUs (AMD EPYC 9755).", "screened hybrid single point in our DFT code (108 atoms): 26 s on one H200.", "screened hybrid single point with a search for a lower electronic state in our DFT code, 3 runs (108 atoms): 35 to 95 s each on one H100.", "rev-vdW-DF2 single point in our DFT code (108 atoms): 23 s on 16 vCPUs (AMD EPYC).", "rev-vdW-DF2 relaxation with a search for a lower electronic state in our DFT code, 3 runs (108 atoms): 118 to 276 s each on 16 vCPUs (AMD EPYC 9755).", "r²SCAN+rVV10 spin–orbit single point in our DFT code (108 atoms): 13 s on one H200.", "r²SCAN+rVV10 spin–orbit single point with a search for a lower electronic state in our DFT code, 3 runs (108 atoms): 12 to 23 s each on one H100."]}